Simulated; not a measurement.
{"formula": "AgZn2F6", "space_group": "P4_2/mnm", "property": "band gap and magnetic moments under pressure", "method": {"name": "r²SCAN, from cells of slightly less and more volume with the shape and atoms relaxed, at 0 K", "program": "dft", "known_error": "In our tests of r²SCAN on nine mostly stiff crystals without moments, the gap's dE/d ln V was on average 1.0 eV from the measured one and its dE/dP 7 meV per GPa, though a soft crystal's error per GPa can be many times that, and those tests say nothing of a magnet's slopes."}, "notes": ["The remaining notes are on the crystal's structure and ground state.", "r²SCAN can choose the wrong magnetic order, or give one to a crystal that really has none."], "caution": "Some of these results are doubtful; see the notes after them.", "values": {"gap_slope_with_pressure_meV_per_GPa": 6.8, "gap_slope_with_log_volume_eV": -0.75, "least_direct_gap_slope_with_log_volume_eV": -0.79, "log_moment_slope_with_log_volume": 0.09, "hydrostatic_bulk_modulus_GPa": 109}, "structure": {"cell": {"a": 4.739, "c": 9.983}, "sites": [["Ag", "2a", 0, 0, 0], ["Zn", "4e", 0, 0, 0.3303], ["F", "4f", 0.3118, 0.3118, 0], ["F", "8j", 0.2925, 0.2925, 0.3192]], "relaxed_in": "r²SCAN", "starting_structure": "a calculated one from the Alexandria database"}, "ground_state": {"method": "r²SCAN", "program": "dft", "energy_above_hull_meV_per_atom": 38, "band_gap_eV": 0.75, "magnetic_order": "antiferromagnetic"}, "notes_on_the_results": {"notes": ["With 2% less and more volume (steps of 0.02 in ln V), and the shape and atoms relaxed, in the same magnetic order, the pressure changes by +2.29 and −2.09 GPa, which is a bulk modulus of 109 GPa. Each 1% of volume changes a by 0.38% and c by 0.23%.", "The r²SCAN gap changes by +15 meV when squeezed and by −15 meV when stretched, so dE/d ln V is −0.75 eV and dE/dP is 6.8 meV per GPa.", "The least direct gap changes by +16 meV when squeezed and by −15 meV when stretched, so its dE/d ln V is −0.79 eV and its dE/dP is 7.2 meV per GPa.", "The integral of the spin density's size, which is 0.11 μB per atom, changes by −0.17% when squeezed and by +0.17% when stretched, so d ln m/d ln V is 0.09.", "Its elastic constants didn't settle whether the structure is mechanically stable, and these results are for it with its symmetry kept.", "A slope of under 1 eV in the volume is within the method's error, so even its sign is unsure.", "The remaining notes are on the crystal's structure and ground state.", "Without a U, the gap in r²SCAN of a compound with moments on an open d shell can be several times too narrow."]}, "run_times": {"this_property": ["r²SCAN relaxation in a fixed cell, 6 runs (36 atoms, 90 k-points, spin-polarised): from 43 s (1 step) to 77 s (5 steps) on 16 vCPUs (AMD EPYC), summing to 6.0 min.", "r²SCAN single point with band energies, 3 runs (36 atoms, 90 k-points, bands at 68 k-points, spin-polarised): 84 s to 1.9 min each on 16 vCPUs (AMD EPYC), summing to 4.9 min.", "Together these used 2.9 vCPU-hours."]}}